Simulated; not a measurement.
{"formula": "Nb2FePdSn2", "space_group": "I-42d", "property": "Seebeck coefficient against doping and temperature", "of": {"carriers": "electrons"}, "method": {"name": "Boltzmann equation at a constant relaxation time, on HSE06's bands with spin–orbit coupling, as our own script fitted them to its levels and r²SCAN's", "program": "The DFT code and BoltzTraP2 26.3.1", "known_error": "In our tests on 16 doped crystals with gaps under 1 eV in r²SCAN, it missed 66 measured coefficients by 20 μV/K in the median, and nine in ten by under 70."}, "notes": ["BoltzTraP2 interpolated the bands from 111 k-points that symmetry leaves distinct, and misses further points near the edges by about 3 meV.", "In an intermetallic compound of a transition metal, HSE06 can make the gap far too wide.", "Each mass is that of one parabolic band with as many electrons and the same conductivity or Seebeck coefficient. Those are of the electrons alone, and count the undoped crystal's own among them.", "The values without an axis are for grains of all orientations side by side.", "While one sign of carrier conducts, the coefficient depends on how the relaxation time changes with energy, and not on its length. The second set of values has scattering in proportion to the density of states, which in doped crystals missed measurements by more, nearly always falling short, and sometimes had the wrong sign.", "Doping only moves the Fermi level in the static crystal's bands, which is crude at 10²¹ per cm³. Phonon drag and polarons are left out, and whether the crystal can be so doped or so heated isn't calculated.", "The remaining notes are on the crystal's structure and ground state.", "r²SCAN puts the magnetic metals Cr, Fe and Co too low in energy beside many of their compounds, so one that has been made can seem unstable, most of all where that element is among its competing phases.", "In an intermetallic compound, boride, carbide or silicide of a transition metal, the gap in r²SCAN can be too wide as well as too narrow."], "caution": "Some of these results are doubtful; see the notes after them.", "structure": {"cell": {"a": 6.101, "c": 12.091}, "sites": [["Nb", "8d", 0.2289, 0.25, 0.125], ["Fe", "4a", 0, 0, 0], ["Pd", "4b", 0, 0, 0.5], ["Sn", "8d", 0.7554, 0.25, 0.125]], "relaxed_in": "r²SCAN", "starting_structure": "a calculated one from the Open Quantum Materials Database"}, "values": {"net_doping_per_cm3": [1e+18, 1e+19, 1e+20, 1e+21], "seebeck_coefficient_microvolt_per_K": {"300 K": [-537, -341, -160, -50], "600 K": [-622, -434, -242, -97], "900 K": [-200, -450, -299, -134]}, "seebeck_coefficient_with_scattering_by_density_of_states_microvolt_per_K": {"300 K": [-481, -288, -122, -8], "600 K": [-571, -377, -187, -34], "900 K": [-369, -408, -231, -62]}, "seebeck_coefficient_by_axis_microvolt_per_K": {"a": {"300 K": [-539, -343, -161, -50], "600 K": [-620, -434, -242, -97], "900 K": [-130, -440, -299, -134]}, "c": {"300 K": [-532, -336, -157, -50], "600 K": [-628, -433, -242, -97], "900 K": [-492, -482, -300, -135]}}, "conductivity_over_relaxation_time_1e18_per_ohm_m_s": {"300 K": [0.03, 0.3, 3.0, 27], "600 K": [0.03, 0.29, 2.9, 26], "900 K": [0.11, 0.3, 2.7, 24]}, "conductivity_over_relaxation_time_by_axis_1e18_per_ohm_m_s": {"a": {"300 K": [0.033, 0.33, 3.3, 30], "600 K": [0.033, 0.33, 3.2, 29], "900 K": [0.13, 0.33, 3.0, 27]}, "c": {"300 K": [0.024, 0.23, 2.3, 21], "600 K": [0.022, 0.22, 2.2, 20], "900 K": [0.063, 0.22, 2.1, 19]}}, "undoped_seebeck_coefficient_microvolt_per_K": {"600 K": -114, "900 K": -86}, "undoped_seebeck_coefficient_with_scattering_by_density_of_states_microvolt_per_K": {"600 K": -468, "900 K": -315}, "undoped_seebeck_coefficient_by_axis_microvolt_per_K": {"a": {"600 K": -8, "900 K": -9}, "c": {"600 K": -642, "900 K": -456}}, "undoped_conductivity_over_relaxation_time_1e18_per_ohm_m_s": {"600 K": 0.0042, "900 K": 0.1}, "undoped_conductivity_over_relaxation_time_by_axis_1e18_per_ohm_m_s": {"a": {"600 K": 0.0052, "900 K": 0.13}, "c": {"600 K": 0.0021, "900 K": 0.053}}, "undoped_carriers_of_each_sign_per_cm3": {"600 K": 8.5e+16, "900 K": 2.2e+18}, "fermi_level_above_the_conduction_band_bottom_eV": {"300 K": [-0.09, -0.03, 0.04, 0.24], "600 K": [-0.25, -0.13, 0.0, 0.22], "900 K": [-0.34, -0.24, -0.06, 0.19]}, "conductivity_mass_in_electron_masses": {"300 K": [0.93, 0.94, 0.95, 1.0], "600 K": [0.97, 0.97, 0.97, 1.1], "900 K": [1.0, 1.0, 1.0, 1.2]}, "seebeck_mass_in_electron_masses": {"300 K": [1.4, 1.4, 1.4, 1.7], "600 K": [1.5, 1.5, 1.5, 1.7], "900 K": [1.6, 1.6, 1.6, 1.7]}, "highest_power_factor_over_relaxation_time_1e10_W_per_m_K2_s": {"300 K": 7.8, "600 K": 24, "900 K": 44}, "doping_at_that_power_factor_per_cm3": {"300 K": 1e+20, "600 K": 1e+21, "900 K": 1e+21}, "seebeck_coefficient_at_that_power_factor_microvolt_per_K": {"300 K": -133, "600 K": -97, "900 K": -134}, "with_a_coefficient_of_at_least_100_microvolt_per_K": {"highest_power_factor_over_relaxation_time_1e10_W_per_m_K2_s": {"600 K": 24}, "doping_at_that_power_factor_per_cm3": {"600 K": 9e+20}, "seebeck_coefficient_at_that_power_factor_microvolt_per_K": {"600 K": -101}}, "gap_of_these_bands_eV": 0.81}, "ground_state": {"method": "r²SCAN", "program": "dft", "energy_above_hull_meV_per_atom": 48, "magnetic_order": "none"}, "notes_on_the_results": {"notes": ["The bands are r²SCAN's, corrected by a fit to HSE06's own levels at 47 k-points. Near the edges the fit misses a point that is left out of it by about 14 meV, on average.", "The bands have a gap of 0.81 eV, against a gap of 0.65 eV in r²SCAN with spin–orbit coupling. HSE06 was made self-consistent on a thin k-mesh, which can widen a narrow gap by about 0.05 eV.", "Within 0.3 eV of their bottom, the conduction bands have minima at a point near k = (0, 0, 0.78) (2 valleys), at Γ (one valley, 0.21 eV higher) and at the zone-boundary point k = (0, 0, 1) (one valley, shared by 3 bands of one spin, 0.23 eV higher). Here k is in the reciprocal axes of the conventional cell. Valleys with a barrier of under 15 meV between them count as one. Where the coupling parts the spins, a valley that is named for a point may lie beside it.", "The undoped crystal's own electrons and holes change the coefficient by 10 μV/K or more up to 10¹⁹ per cm³ at 900 K, and the second set's often at heavier doping and lower temperature too. Those values hang on the gap, and on giving electrons and holes the same relaxation time.", "The undoped values hang on the gap, and the coefficient above all on the assumption that electrons and holes have the same relaxation time. At 600 K they hold only for a perfect crystal, since a real one's defects can outnumber so few carriers. At 300 K the gap is too wide for the sums to give them.", "The highest power factor is sought among the dopings of 10¹⁷ to 10²¹ per cm³ that give the coefficient the carriers' own sign, and leave the Fermi level within 0.5 eV of the gap. At 600 and 900 K it is still rising at one of those limits. At 600 K its coefficient is under 100 μV/K in size, so the carriers' own conduction of heat would leave a poor thermoelectric."]}, "run_times": {"this_property": ["r²SCAN+SOC single point with band energies, 5 runs (12 atoms, 75 k-points): from 18 s (bands at 5 k-points) to 37 s (bands at 44 k-points) on 16 vCPUs (AMD EPYC), summing to 2.4 min.", "Gaussian-process model of a hybrid's correction to the bands, 4 runs: 1 to 2 s each on 4 vCPUs (AMD EPYC), summing to 7 s.", "HSE06+SOC single point with band energies, 4 runs (12 atoms, 16 k-points, light settings): from 2.9 min (bands at 9 k-points) to 3.3 min (bands at 12 k-points) on 16 vCPUs (AMD EPYC), summing to 13 min.", "BoltzTraP2, band interpolation and Boltzmann transport (12 atoms, 32 bands, 111 irreducible k-points): 10 s on 4 vCPUs (AMD EPYC).", "BoltzTraP2, band interpolation and search for valleys (12 atoms, 32 bands, 111 irreducible k-points): 2 s on 4 vCPUs (AMD EPYC).", "Together these used 4.0 vCPU-hours."]}}